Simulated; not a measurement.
{"title": "Selective deposition: a molecule's loss from a full layer of SiMe₂(NMe₂)₂ [bis(dimethylamino)dimethylsilane] on amorphous MoO₃ with 4.1 OH per nm² (a model of molybdenum's native oxide), by H₂ [hydrogen]", "notation": "A star marks what is bound to the surface. Where an atom or a bond is called the face's, it may be the layer's.", "scope": "Only a few sorts of loss were searched, and “the by-product” is whatever leaves the layer. No other isomer of what leaves was searched.", "series": [{"series": "Selective deposition: a molecule's loss from a layer of SiMe₂(NMe₂)₂ [bis(dimethylamino)dimethylsilane] on each surface, by H₂ [hydrogen]", "what_changes": "the surface"}, {"series": "Selective deposition: a molecule's loss from a layer of each inhibitor on amorphous MoO₃ with 4.1 OH per nm² (a model of molybdenum's native oxide), by H₂ [hydrogen]", "what_changes": "the inhibitor"}, {"series": "Selective deposition: a molecule's loss from a layer of SiMe₂(NMe₂)₂ [bis(dimethylamino)dimethylsilane] on amorphous MoO₃ with 4.1 OH per nm² (a model of molybdenum's native oxide), by each co-reactant", "what_changes": "the co-reactant"}], "method": {"slab": "The slab is a free film of fixed area, which a learned potential quenched from the melt, gave three split water molecules on top, and annealed. r²SCAN+rVV10 then relaxed it, and found no lower form in three anneals of 2 ps from 600 K. Its lower part is held, and its back is bare. It carries a layer of SiC₄H₁₂N from SiMe₂(NMe₂)₂, held by Si–O bonds, in place of some of the face's H (SiMe₂(NMe₂)₂ + H* → SiC₄H₁₂N* + C₂H₇N), with 3 in the cell, or 2.0 per nm². Learned potentials proposed that packing, and it's full by our own criterion. For each sort of loss up to three molecules were tried, from the half that the potential finds better held (or the nearest pairs, for a disulfide), and the easiest is given. A weaker one may go sooner, and the last ones later. For this record DFT relaxed all but the 43 held atoms of the slab's 156 (Mo₂₄Si₃C₁₂H₃₉N₃O₇₅), in a periodic cell of 13.00 by 13.00 Å at 120° (1.46 nm²) that is 32.5 Å high.", "dft": "Plane-wave PAW DFT, with a cutoff of 540 eV (around which the plane waves fade out), the Γ point alone, Gaussian smearing of 0.01 eV and a dipole correction. Each gas is one molecule in a box, at the same cutoff. Structures were converged on r²SCAN+rVV10's own forces, to 0.03 eV/Å unless a doubt says otherwise, by our optimiser, in which a learned potential only chooses the next point. Each energy is then a single point with a search for lower electronic states, magnetic ones included. The values in HSE06-D3(BJ), optB88-vdW and rev-vdW-DF2 are such single points on r²SCAN+rVV10's structures, and not those methods' own minima or saddles. ωB97M-V was run only where r²SCAN+rVV10 gives the slab a gap of over 1.2 eV in all the states concerned.", "search_for_poses": "The bound state is the lowest unreacted one that the searches for reactions met, so only places near the reacting sites were tried.", "search_for_reactions": "The sorts of reaction were chosen by rule, from the molecule's groups and the face's sites. Each was searched with the potential PET-MAD (PET-MAD-S 1.6, learned from r²SCAN without spin), with D3(BJ) added, from many docked starts at a few sites of each kind, by climbing from half-made bonds and by driving them. DFT followed the likeliest paths of the likeliest sorts, going by their tops and by how firmly their products are held. A product is its own path's, where one was joined, and a lower one may lie at another site. A saddle has a negative curvature in DFT, and was followed down on both sides. No barrier was searched for between the gas, the bound state and a path's own start. A lower path, or another reaction altogether, may exist.", "warnings": "The optimiser's points go through the program's interface for dynamics, which can warn of a trajectory's energy whenever the search jumps to an unrelated structure. A real change of electronic state at a given structure shows against its single point, and is then listed as a doubt.", "states": "All of these are r²SCAN+rVV10's, unless a key names another method. An atom's number is its place in the cell, and a bonded neighbour is any atom within about 1.3 times the sum of the covalent radii, which at a saddle can be a mere contact. Energies count from the surface before the step, with any arriving gas far away. An imaginary wavenumber is from DFT's curvature along a direction that the optimiser's model gave, so its size is a lower limit. A slab's gap and edges are those of the whole thin slab at its k-points, surface states and underside included, so they aren't the material's own. Where a molecule has no bound empty level, its LUMO is a state of its box. The dipole is the whole cell's, and is positive where its positive end is on top. Positions are those of the molecule and the atoms that hold it, with the vacuum along +z."}, "known_errors": ["This method's transition states missed our check against measurements: r²SCAN+rVV10 put 18 of 19, mostly of small molecules on silicon and metals, lower against the gas than experiments do, and was off by 0.38 eV on average (76% of their mean size, or 3.7 decades in a rate at 250 °C), and rev-vdW-DF2 by 0.30 eV (59%). A second check judged r²SCAN+rVV10's mean errors by pass marks that we fixed beforehand. Its measurements are mostly of small molecules, and its desorptions mostly of weakly bound ones, near 200 K. The 55 free-energy barriers to desorption from metals were 22% off, mostly too high, which passes, but is no better than guessing one value for all (rev-vdW-DF2 was 30% off, mostly too low, and misses). Without Au and Ag r²SCAN+rVV10's error is 32%, which would miss. The 31 on bare oxides and graphite were 18% off, which passes (rev-vdW-DF2 was 29% off, and misses). The 20 prefactors of desorption were 1.5 decades off, mostly too high, which only just passes, but is no better than guessing one value for all. The 16 free-energy barriers to a first reaction on metals were 26% off, mostly too low, which misses (rev-vdW-DF2 was 26% off, mostly too low, and misses). The 14 free-energy barriers to a layer's decomposition on metals were 51% off, mostly too high, which misses, and is no better than guessing one value for all (rev-vdW-DF2 was 50% off, and misses). The worst was four times too high, in a perfect layer that left its fragments no free site, and 3 more layers gave no value. The 10 chances that a precursor reacts at a collision were 4.2 decades off, too high in 8, which misses, and is no better than guessing one value for all (rev-vdW-DF2 was 4.0 decades off, too high in 8, and misses). About half of those references are our estimates from the dose that saturates a face, whereas the calculation is for its best site. The 12 chances that H₂ or CH₄ reacts at a collision with a metal were 1.6 decades off, too high in 12, which passes (rev-vdW-DF2 was 1.0 decades off, too high in 10, and passes). The 43 full layers' densities were 27% off, which misses. On metals the outcome was right for 42 of 43 molecules that react on heating, and 18 of 27 that leave whole, which misses. Another 5 of its slowest cases hadn't ended. No rate was checked for a precursor of Mo, Ru or Hf, on a native oxide, or for any precursor on a layer.", "Outside the rates, energies are electronic ones, extrapolated to no smearing, with no zero-point, thermal or entropy terms and no spin–orbit coupling. They hold for this slab and coverage, and the slab's size wasn't varied for this case.", "The layer is one small, perfect patch, and its neighbours' rearranging adds noise to every energy. A molecule beside a gap, a step or an earlier loss may go much sooner. One that has made further bonds to the face or to its neighbours, which this layer leaves out, may go much later.", "These are calculated steps on ideal slabs, and no forecast of whether or where a film grows, even where the methods agree. A rule that we built on such steps called 22 of 50 published cases of selective deposition rightly (44%), where always saying “no selectivity” gets 25."], "doubts": ["This is one patch of 1.5 nm² of one glass, whose sites differ from each other and from other patches'. It has a hollow about 5 Å deep. All of its Mo is Mo(VI), where a real native oxide has lower oxides and the metal beneath it, which can take or give electrons.", "Some of these results are doubtful; see the notes after them."], "binding": {"value": {"quantity": "adsorption energy, which is negative where it binds. With its sign turned it's the barrier to desorption, if none lies in the way of adsorption", "eV": {"r²SCAN+rVV10": -0.14, "HSE06-D3(BJ)": -0.15, "optB88-vdW": -0.19, "rev-vdW-DF2": -0.13}, "agreement": "The slab's 4 methods with dispersion agree on the sign, and span 0.06 eV, or 43% of r²SCAN+rVV10's value."}, "held_by": "no bond or hydrogen bond, going by distances", "shortest_distances_Å": {"its H to the face's Mo": 3.43}, "states": {"the surface alone": {"bonded_neighbours_Å": {"O35": "Mo45 1.81, Mo13 1.99", "Mo73": "O38 1.68, O56 1.82, O97 1.82, O7 2.06, O19 2.13, O62 2.16"}, "bader_charges_e": {"O35": -1.01, "Mo73": 2.87}, "gap_eV": {"r²SCAN+rVV10": 0.39, "HSE06-D3(BJ)": 1.1}, "band_edges_from_the_vacuum_eV": {"r²SCAN+rVV10": {"highest_filled": -5.06, "lowest_empty": -4.67}, "HSE06-D3(BJ)": {"highest_filled": -5.66, "lowest_empty": -4.56}}, "dipole_e_Å": 1.36}, "the free molecule": {"bonded_neighbours_Å": {"H157": "H158 0.74", "H158": "H157 0.74"}, "bader_charges_e": {"H157": 0.0, "H158": 0.0}, "homo_lumo_gap_eV": {"r²SCAN+rVV10": 10.91, "HSE06-D3(BJ)": 11.49}}, "the bound molecule": {"bonded_neighbours_Å": {"O35": "Mo45 1.81, Mo13 1.99", "Mo73": "O38 1.68, O97 1.82, O56 1.82, O7 2.06, O19 2.12, O62 2.16", "H157": "H158 0.75", "H158": "H157 0.75"}, "bader_charges_e": {"O35": -1.01, "Mo73": 2.87, "H157": 0.01, "H158": -0.01, "sum over the atoms from the gas": 0.0}, "gap_eV": {"r²SCAN+rVV10": 0.4, "HSE06-D3(BJ)": 1.1}, "dipole_e_Å": 1.37}}, "vibrations": {"method": "r²SCAN+rVV10, harmonic, with imaginary wavenumbers written as negative", "moving_atoms": "H2", "zero_point_energy_less_the_reactants_eV": 0.06, "wavenumbers_per_cm": [4365, 307, 294, 223, 156, 102]}, "positions_Å": "O7 13.45 -0.61 16.64; Mo13 8.65 5.67 17.85; O19 12.27 -1.92 14.61; O35 7.95 4.77 16.22; O38 11.44 -2.28 17.18; Mo45 6.71 4.75 14.90; O56 9.85 -0.94 15.40; O62 11.98 0.75 14.94; Mo73 11.45 -0.87 16.27; O97 11.05 0.39 17.51; H157 9.21 1.70 15.87; H158 9.16 2.42 15.71"}, "notes_on_the_binding": ["HSE06-D3(BJ)'s values are less sure, since the program warned of the surface alone and the bound molecule (dispersion reference change)."], "reactions": [{"sort": "the group's removal with the co-reactant", "equation": "C₄H₁₂NSi* + H₂ → C₄H₁₃NSi + H*", "outcome": "DFT joined no sound path from the reactants to the product. Nor did it find a saddle near the proposed top.", "doubts": ["Some of these results are doubtful; see the notes after them."], "values": [{"quantity": "barrier, from the bound molecule to the constrained top", "eV": {"r²SCAN+rVV10": 1.69, "HSE06-D3(BJ)": 1.82, "optB88-vdW": 1.75, "rev-vdW-DF2": 1.68}, "agreement": "The slab's 4 methods with dispersion span 0.14 eV, or 8% of r²SCAN+rVV10's value."}, {"quantity": "energy of the constrained top, from the reactants apart", "eV": {"r²SCAN+rVV10": 1.55, "HSE06-D3(BJ)": 1.67, "optB88-vdW": 1.57, "rev-vdW-DF2": 1.55}, "agreement": "The slab's 4 methods with dispersion agree on the sign, and span 0.12 eV, or 8% of r²SCAN+rVV10's value."}, {"quantity": "reaction energy with the by-product in the gas, from the reactants apart", "eV": {"r²SCAN+rVV10": 1.83, "HSE06-D3(BJ)": 1.84, "optB88-vdW": 2.0, "rev-vdW-DF2": 1.71}, "agreement": "The slab's 4 methods with dispersion agree on the sign, and span 0.29 eV, or 16% of r²SCAN+rVV10's value."}], "notes": ["HSE06-D3(BJ)'s values are less sure, since the program warned of the surface before the step, the surface after the step and the constrained top (dispersion reference change)."], "states": [{"state": "the constrained top", "lengths_Å": {"Si103–H157": 1.72, "H158–O14": 1.45, "H157–H158": 0.85, "Si103–O14": 2.96}, "bonded_neighbours_Å": {"O14": "Mo17 1.73", "Si103": "N113 1.68, H157 1.72, C108 1.84, C104 1.84", "H157": "H158 0.85, Si103 1.72", "H158": "H157 0.85"}, "bader_charges_e": {"O14": -0.9, "Si103": 2.96, "H157": -0.37, "H158": 0.32}, "gap_eV": {"r²SCAN+rVV10": 0.46, "HSE06-D3(BJ)": 1.27}, "dipole_e_Å": 1.5}, {"state": "the surface after the step", "is": "a minimum", "lengths_Å": {"H158–O97": 0.97}, "bonded_neighbours_Å": {"O97": "H158 0.97, Mo73 1.87", "H158": "O97 0.97"}, "bader_charges_e": {"O97": -1.05, "H158": 0.61}, "gap_eV": {"r²SCAN+rVV10": 0.38, "HSE06-D3(BJ)": 1.17}, "band_edges_from_the_vacuum_eV": {"r²SCAN+rVV10": {"highest_filled": -5.4, "lowest_empty": -5.02}, "HSE06-D3(BJ)": {"highest_filled": -6.04, "lowest_empty": -4.87}}, "dipole_e_Å": 1.06}], "positions_Å": {"the constrained top": "O14 -1.19 8.03 17.04; Mo17 -2.55 8.25 15.99; O97 4.53 11.62 17.54; Si103 1.64 7.37 17.62; C104 1.66 9.20 17.84; C108 3.03 6.45 16.85; N113 0.86 6.55 18.86; Si121 4.76 11.97 19.18; C122 3.12 12.64 19.74; H123 2.94 13.61 19.25; H124 2.29 11.98 19.46; H125 3.09 12.80 20.82; C126 6.12 13.22 19.18; H127 5.84 14.01 18.49; H128 7.07 12.81 18.84; H129 6.25 13.65 20.17; C130 6.49 9.96 19.96; N131 5.17 10.56 20.05; C132 4.21 9.68 20.68; H133 6.48 9.04 19.36; H134 6.86 9.70 20.96; H135 7.21 10.65 19.51; H136 4.54 9.42 21.70; H137 4.10 8.73 20.13; H138 3.23 10.15 20.76; H157 0.76 7.19 16.15; H158 0.05 7.51 16.49", "the surface after the step": "O14 -1.15 8.18 17.05; Mo17 -2.56 8.33 15.96; O97 4.56 11.57 17.58; Si103 0.04 8.00 18.27; C104 -0.95 8.15 19.83; C108 1.20 9.41 17.96; N113 0.81 6.50 18.13; H158 4.74 12.50 17.40"}, "notes_on_the_results": {"doubts": ["Its top is no saddle, but a structure on the way that stands in for one, so it's rough."]}}, {"sort": "the group's replacement by the co-reactant", "equation": "C₄H₁₂NOSi* + H₂ → C₄H₁₃NOSi + H*", "reacting_bonds": {"where_the_path's_search_began": "at a Mo atom bonded to six O, for the first molecule that was tried", "bonds_to_form": ["H158–O14", "H157–Mo17"], "bonds_to_break": ["H157–H158"], "bonds_free_to_break_or_stay": ["O14–Mo17"]}, "outcome": "One saddle was found on the path.", "values": [{"quantity": "barrier, from the bound molecule to the highest saddle", "eV": {"r²SCAN+rVV10": 2.01, "HSE06-D3(BJ)": 2.05, "optB88-vdW": 2.11, "rev-vdW-DF2": 1.99}, "agreement": "The slab's 4 methods with dispersion span 0.12 eV, or 6% of r²SCAN+rVV10's value."}, {"quantity": "energy of the highest saddle, from the reactants apart", "eV": {"r²SCAN+rVV10": 1.87, "HSE06-D3(BJ)": 1.9, "optB88-vdW": 1.92, "rev-vdW-DF2": 1.86}, "agreement": "The slab's 4 methods with dispersion agree on the sign, and span 0.06 eV, or 3% of r²SCAN+rVV10's value."}, {"quantity": "reaction energy with all the products on the surface, from the reactants apart", "eV": {"r²SCAN+rVV10": 0.56, "HSE06-D3(BJ)": 0.49, "optB88-vdW": 0.64, "rev-vdW-DF2": 0.63}, "agreement": "The slab's 4 methods with dispersion agree on the sign, and span 0.15 eV, or 27% of r²SCAN+rVV10's value."}, {"quantity": "reaction energy with the by-product in the gas, from the reactants apart", "eV": {"r²SCAN+rVV10": 2.11, "HSE06-D3(BJ)": 2.12, "optB88-vdW": 2.36, "rev-vdW-DF2": 2.02}, "agreement": "The slab's 4 methods with dispersion agree on the sign, and span 0.34 eV, or 16% of r²SCAN+rVV10's value."}, {"quantity": "desorption energy of the by-product, which includes the surface's relaxation afterwards, with no barrier searched for", "eV": {"r²SCAN+rVV10": 1.56, "HSE06-D3(BJ)": 1.63, "optB88-vdW": 1.72, "rev-vdW-DF2": 1.39}, "agreement": "The slab's 4 methods with dispersion agree on the sign, and span 0.33 eV, or 21% of r²SCAN+rVV10's value."}], "notes": ["HSE06-D3(BJ)'s values are less sure, since the program warned of the surface before the step, the saddle, the path's end, the adsorbed complex and the surface after the step (dispersion reference change)."], "states": [{"state": "the saddle", "is": "a saddle", "energy_eV": 1.87, "lengths_Å": {"H158–O14": 1.24, "H157–Mo17": 1.86, "H157–H158": 1.0, "O14–Mo17": 2.01}, "angles_deg": {"H157–H158–O14": 146, "Mo17–O14–H158": 68, "H158–H157–Mo17": 79, "O14–Mo17–H157": 67}, "imaginary_wavenumber_per_cm": 1271, "bonded_neighbours_Å": {"O14": "H158 1.24, Si103 1.70, Mo17 2.01", "Mo17": "O26 1.72, O102 1.75, O14 2.01, O79 2.12, O99 2.12, O20 2.36, H157 1.86, H158 1.93", "H157": "H158 1.00, Mo17 1.86", "H158": "H157 1.00, O14 1.24, Mo17 1.93"}, "bader_charges_e": {"O14": -1.34, "Mo17": 2.73, "H157": -0.26, "H158": 0.41}, "gap_eV": {"r²SCAN+rVV10": 0.4, "HSE06-D3(BJ)": 1.1}, "dipole_e_Å": 1.43}, {"state": "the path's end", "is": "a minimum", "energy_eV": 0.56, "lengths_Å": {"H158–O14": 0.98, "H157–Mo17": 1.68, "H157–H158": 3.05, "O14–Mo17": 2.12}, "bonded_neighbours_Å": {"O14": "H158 0.98, Si103 1.74, Mo17 2.12", "Mo17": "H157 1.68, O26 1.70, O102 1.76, O99 2.07, O14 2.12, O79 2.15", "H157": "Mo17 1.68", "H158": "O14 0.98"}, "bader_charges_e": {"O14": -1.39, "Mo17": 2.58, "H157": -0.2, "H158": 0.65}, "gap_eV": {"r²SCAN+rVV10": 0.38, "HSE06-D3(BJ)": 1.13}, "dipole_e_Å": 1.45, "other_bonds_since_the_reactants": "Mo17–O20 parted"}, {"state": "the surface after the step", "is": "a minimum", "lengths_Å": {"H157–Mo17": 1.7}, "bonded_neighbours_Å": {"Mo17": "H157 1.70, O26 1.71, O102 1.73, O79 2.09, O99 2.10, O20 2.22", "H157": "Mo17 1.70"}, "bader_charges_e": {"Mo17": 2.62, "H157": -0.27}, "gap_eV": {"r²SCAN+rVV10": 0.29, "HSE06-D3(BJ)": 0.83}, "band_edges_from_the_vacuum_eV": {"r²SCAN+rVV10": {"highest_filled": -5.22, "lowest_empty": -4.94}, "HSE06-D3(BJ)": {"highest_filled": -5.73, "lowest_empty": -4.9}}, "dipole_e_Å": 1.17}]}], "rates": {"about": "Rates are by transition-state theory, from each named method's energies on r²SCAN+rVV10's structures, with a value for each temperature. The spread is the range of the methods' logarithms. rev-vdW-DF2 and optB88-vdW are close kin, so their agreement shows little. Gases are ideal, with their translation, rigid rotation, symmetry number and spin. Calculated vibrations are r²SCAN+rVV10's harmonic ones, of the whole molecule and of the surface's light atoms that it engages. A small imaginary one counts as real, and any under 50 cm⁻¹ is raised to that. Estimated vibrations come from a rule of ours, which turns a gas's rigid motions into soft vibrations and is fitted to calculated ones, so their prefactors are only typical ones. On 919 calculated states, most of them outside that fit, it misses the free energy's thermal part by 12% on average (about 13-fold in a rate at 280 °C), and by far more with bulky ligands, so it's shifted to match a like calculated state where there is one. Every site is taken to cover 0.2 nm², to match the calculated one, to ignore its neighbours and to trap each molecule that strikes it while it's empty. Desorption follows from that by detailed balance. “At once” marks a constant over kT/h, about 10¹³ s⁻¹, where this theory fails and no spread is given. A reaction's rate is how fast an unreacted site is converted for good, if that were its only reaction. A layer's group that leaves as a molecule counts as lost only once it's in the gas. The rate includes the wait for a molecule, so it can't exceed the collisions, and methods that all reach that limit may still differ on the barrier. Tunnelling, other conformers and a weakly bound molecule's free gliding are left out, so the spread isn't the whole error. These are single steps on an ideal face, and not rates of growth. An estimate of a top's vibrations is raised by 0.15 eV at 500 K, which is the median excess of the calculated ones in like losses.", "celsius": [150, 250, 350, 450], "gas_pressure_Pa": 10, "log10_collisions_with_a_site_per_second": [5.3, 5.2, 5.2, 5.1], "the_whole_molecule": {"vibrations": "calculated", "entropy_of_adsorption_J_per_mol_K_at_250_C_and_1_bar": -80, "desorption": {"log10_prefactor_per_second_at_250_C": 13.2, "arrhenius_activation_energy_eV_at_250_C": {"r²SCAN+rVV10": 0.05, "rev-vdW-DF2": 0.03, "optB88-vdW": 0.09, "HSE06-D3(BJ)": 0.06}, "log10_rate_constant_per_second": {"r²SCAN+rVV10": [12.6, 12.7, 12.8, 12.8], "rev-vdW-DF2": [12.7, 12.8, 12.9, 12.9], "optB88-vdW": [12.0, 12.3, 12.4, 12.5], "HSE06-D3(BJ)": [12.5, 12.6, 12.7, 12.7], "spread": [0.7, 0.5, 0.5, 0.4]}}, "log10_share_of_sites_taken_if_it_did_not_react": {"r²SCAN+rVV10": [-7.3, -7.5, -7.6, -7.7], "rev-vdW-DF2": [-7.5, -7.6, -7.7, -7.7], "optB88-vdW": [-6.8, -7.1, -7.2, -7.3], "HSE06-D3(BJ)": [-7.2, -7.4, -7.5, -7.6], "spread": [0.7, 0.5, 0.5, 0.4]}}, "reactions": [{"equation": "C₄H₁₂NSi* + H₂ → C₄H₁₃NSi + H*", "note": "A constrained structure stands in for its transition state, so its rate is rough.", "vibrations": "calculated and estimated", "over_its_transition_state_from_the_bound_molecule": {"log10_prefactor_per_second_at_250_C": 10.6, "arrhenius_activation_energy_eV_at_250_C": {"r²SCAN+rVV10": 1.77, "rev-vdW-DF2": 1.76, "optB88-vdW": 1.83, "HSE06-D3(BJ)": 1.89}, "log10_rate_constant_per_second": {"r²SCAN+rVV10": [-10.4, -6.4, -3.7, -1.7], "rev-vdW-DF2": [-10.3, -6.3, -3.6, -1.6], "optB88-vdW": [-11.2, -7.0, -4.2, -2.1], "HSE06-D3(BJ)": [-11.9, -7.6, -4.7, -2.6], "spread": [1.6, 1.3, 1.1, 1.0]}}, "log10_chance_that_a_colliding_molecule_reacts_before_it_leaves": {"r²SCAN+rVV10": [-23.0, -19.1, -16.5, -14.5], "rev-vdW-DF2": [-23.1, -19.2, -16.5, -14.5], "optB88-vdW": [-23.2, -19.3, -16.6, -14.6], "HSE06-D3(BJ)": [-24.4, -20.2, -17.4, -15.3], "spread": [1.4, 1.1, 0.9, 0.8]}, "log10_rate_per_site_per_second_if_it_were_the_only_reaction": {"r²SCAN+rVV10": [-17.8, -13.9, -11.3, -9.4], "rev-vdW-DF2": [-17.8, -13.9, -11.3, -9.4], "optB88-vdW": [-17.9, -14.1, -11.4, -9.4], "HSE06-D3(BJ)": [-19.1, -15.0, -12.2, -10.2], "spread": [1.3, 1.1, 0.9, 0.8]}}, {"equation": "C₄H₁₂NOSi* + H₂ → C₄H₁₃NOSi + H*", "vibrations": "calculated and estimated", "over_its_transition_state_from_the_bound_molecule": {"log10_prefactor_per_second_at_250_C": 10.6, "log10_rate_constant_per_second": {"r²SCAN+rVV10": [-13.0, -8.5, -5.4, -3.2], "rev-vdW-DF2": [-12.7, -8.2, -5.2, -3.0], "optB88-vdW": [-14.1, -9.4, -6.2, -3.9], "HSE06-D3(BJ)": [-13.4, -8.8, -5.7, -3.4], "spread": [1.4, 1.2, 1.0, 0.9]}}, "log10_rate_per_site_per_second_if_it_were_the_only_reaction": {"r²SCAN+rVV10": [-20.3, -16.0, -13.0, -10.8], "rev-vdW-DF2": [-20.1, -15.8, -12.9, -10.7], "optB88-vdW": [-20.9, -16.5, -13.4, -11.2], "HSE06-D3(BJ)": [-20.6, -16.2, -13.2, -11.0], "spread": [0.8, 0.7, 0.5, 0.5]}}]}, "notes_on_the_results": {"doubts": ["The layer is crowded, in that its weakest molecule gains 0.3 eV less than a lone one in r²SCAN+rVV10. Any one molecule's loss can relieve that, so a fast loss may only thin the layer.", "D3's coefficients for Mo switch near these structures, by a step of about 0.17 eV for each such atom, so HSE06-D3(BJ)'s values are less sure."]}, "run_times": ["r²SCAN+rVV10 relaxation, with the learned potential PET-MAD choosing the steps, 9 runs (138 to 158 atoms): 286 to 1,624 s each on 16 vCPUs (AMD EPYC, Intel Xeon).", "r²SCAN+rVV10 single point, with a search for lower electronic states, 13 runs (138 to 158 atoms): 198 to 1,195 s each on 16 vCPUs (AMD EPYC, Intel Xeon).", "r²SCAN+rVV10 relaxation of a molecule in the DFT code, with the learned potential PET-MAD choosing the steps, 3 runs (2 to 20 atoms): 13 to 111 s each on 8 vCPUs (AMD EPYC, Intel Xeon).", "r²SCAN+rVV10 single point of a molecule in the DFT code, with a search for lower electronic states, 3 runs (2 to 20 atoms): 18 to 72 s each on 8 vCPUs (AMD EPYC, Intel Xeon).", "search for the step's paths with the learned potential PET-MAD and D3(BJ), 2 runs (158 atoms): 4,132 to 7,590 s each on 32 vCPUs (AMD EPYC).", "r²SCAN+rVV10 search for saddles and their ends in the DFT code, with the learned potential PET-MAD choosing the steps, 2 runs (158 atoms): 11,952 to 23,714 s each on 16 vCPUs (Intel Xeon).", "search for the lowest product with the learned potential PET-MAD and D3(BJ) (158 atoms): 409 s on 32 vCPUs (Intel Xeon).", "r²SCAN+rVV10 search near a path's top in the DFT code, with the learned potential PET-MAD choosing the steps (158 atoms): 839 s on 16 vCPUs (Intel Xeon).", "rev-vdW-DF2 single point, with a search for lower electronic states, 3 runs (139 to 158 atoms): 96 to 109 s each on 16 vCPUs (AMD EPYC, Intel Xeon).", "optB88-vdW single point, with a search for lower electronic states, 3 runs (139 to 158 atoms): 145 to 289 s each on 16 vCPUs (Intel Xeon).", "HSE06-D3(BJ) single point, with a search for lower electronic states, 3 runs (139 to 158 atoms): 1,476 to 1,768 s each on 16 vCPUs (Intel Xeon).", "anneals by molecular dynamics, and relaxations with a learned potential, and not DFT, 2 runs (138 to 139 atoms): 41 to 129 s each on one shared H100.", "rev-vdW-DF2 single point of a molecule in the DFT code, with a search for lower electronic states, 3 runs (2 to 20 atoms): 10 to 39 s each on 8 vCPUs (AMD EPYC).", "optB88-vdW single point of a molecule in the DFT code, with a search for lower electronic states, 3 runs (2 to 20 atoms): 10 to 39 s each on 8 vCPUs (AMD EPYC).", "HSE06-D3(BJ) single point of a molecule in the DFT code, with a search for lower electronic states, 2 runs (2 to 19 atoms): 9 to 55 s each on 8 vCPUs (AMD EPYC).", "HSE06-D3(BJ) single point of a molecule in the DFT code, with a search for lower electronic states (20 atoms): 80 s on 16 vCPUs (Intel Xeon).", "rev-vdW-DF2 single points on 4 structures in the DFT code, with a search for lower electronic states (158 atoms): 683 s on 16 vCPUs (Intel Xeon).", "optB88-vdW single points on 4 structures in the DFT code, with a search for lower electronic states (158 atoms): 617 s on 16 vCPUs (AMD EPYC).", "HSE06-D3(BJ) single points on 4 structures in the DFT code, with a search for lower electronic states (158 atoms): 2,527 s on 16 vCPUs (AMD EPYC).", "r²SCAN+rVV10 force constants by finite differences in the DFT code, 4 runs (139 to 158 atoms): 290 to 3,387 s each on 16 vCPUs (AMD EPYC, Intel Xeon).", "r²SCAN+rVV10 force constants by finite differences in the DFT code, 2 runs (2 to 19 atoms): 25 to 560 s each on 8 vCPUs (AMD EPYC)."]}